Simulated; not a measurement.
{"formula": "K2Se", "space_group": "Fm-3m", "property": "relaxed structure and ground state", "method": {"name": "rVV10", "program": "VASP 6.6.1", "in_general": "The crystal is relaxed with density functional theory in VASP, a plane-wave PAW code, using rVV10, a nonlocal van der Waals functional, with spin. DFT starts from a learned potential's guess (PET-MAD or PET-OMat) where that lies near the starting structure, and from the starting structure too where the guess goes far. A few collinear magnetic orders are tried wherever a moment survives, and the relaxation keeps the starting symmetry unless such an order lowers it. All this is at 0 K, for perfectly ordered crystals, without zero-point energy, spin–orbit coupling or a Hubbard U. VASP gives the energies, forces and stresses, and our own optimiser moves the atoms and the cell, with the stress corrected for the finite cutoff."}, "values": {"volume_Å3_per_atom": 37.57, "density_g_per_cm3": 2.32, "formation_energy_eV_per_atom": -1.157, "band_gap_eV": 1.79, "least_direct_gap_eV": 1.93, "magnetic_order": "none"}, "structure": {"cell": {"a": 7.668}, "sites": [["K", "8c", 0.25, 0.25, 0.25], ["Se", "4a", 0, 0, 0]], "relaxed_in": "rVV10", "starting_structure": "a measured one from the Crystallography Open Database", "before_relaxation": {"space_group": "Fm-3m", "cell": {"a": 7.676}, "sites": [["K", "8c", 0.25, 0.25, 0.25], ["Se", "4a", 0, 0, 0]]}}, "measured": ["Measured at an unlisted temperature: a = 7.676 Å (Zintl et al., Zeitschrift für Elektrochemie und angewandte physikalische Chemie 40, 588, 1934; COD 1011376). Cells that old were often given in kX units, and so may be 0.2% too short. The relaxed volume is 0.3% smaller."], "notes_on_the_results": {"notes": ["Relaxed K₂Se: space group Fm-3m, 3 atoms in the primitive cell, 37.57 Å³ per atom, 2.32 g/cm³", "Neighbours: K has 4 Se at 3.32 Å [KSe₄ tetrahedron]. Se has 8 K at 3.32 Å [SeK₈ cube]. The shortest K–K distance is 3.83 Å.", "Formation energy: −1.157 eV per atom, from bcc K (space group Im-3m) and trigonal Se (space group P3_121).", "Magnetism: no moments survive from a start with parallel spins.", "Band gap (rVV10): 1.79 eV, indirect, from X to Γ. The least direct gap is 1.93 eV, at Γ."]}, "run_times": {"this_calculation": ["VASP, rVV10 single point (3 atoms, 4×4×4 k-mesh, spin-polarised, light settings): 7 s on 16 vCPUs (AMD EPYC).", "The learned potential PET-OMat, finite-difference Hessian to precondition DFT's relaxation, 2 runs (3 atoms): 10 to 11 s each on 4 vCPUs (AMD EPYC).", "VASP, rVV10 relaxation, 2 runs (3 atoms): 17 s (6×6×6 k-mesh, 3 steps) and 51 s (4×4×4 k-mesh, 4 steps) on 16 vCPUs.", "VASP, rVV10 single point with band energies (3 atoms, 5×5×5 k-mesh, bands at 41 k-points): 27 s on 16 vCPUs (AMD EPYC).", "Together these used 29 vCPU-minutes."]}}